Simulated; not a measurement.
{"formula": "Bi10Mo3O24", "space_group": "C2", "property": "orbital make-up of the electronic states", "method": {"name": "r²SCAN, with Löwdin's projections of the states", "program": "our DFT code", "known_error": "In our tests on 61 crystals, our DFT code and VASP agreed within 0.05 eV on a centre and 1 point on a share nine times in ten, but another choice of orbitals often changes a share by 10 to 60% of itself, and typically moves a centre by 0.1 eV, or by 0.3 for an early metal's d and 0.7 for a metal's p."}, "notes": ["Our DFT code projects the states on free atoms' orbitals, made orthogonal by Löwdin's method, and our own script averages over energy, so counts and shares are approximate.", "A shell's centre is the mean energy of the middle 80% of its filled states, over all its element's atoms, and its marks are the means around their 10% and 90% points. Its count includes its share of the bonds, so a formally empty shell has one too.", "What a shell has below the lowest energy that is counted, as in the 2s bands of N, O and F, is left out, so its count can be short.", "Energies are from the valence-band top, and states are counted down to −12 eV, or −17 for Bi 6s. A shell may have gaps between its marks, so its centre is a mean and needn't be a level. Weight in a distant band can pull a mark far out, and the centre too.", "The shares of the highest filled and the lowest empty state are means over any states that are degenerate with them. Those within 0.3 eV can differ, since a flatter band nearby can outweigh that state.", "The rest of the states lies in shells that aren't named, such as most elements' outer s, or in no orbital, as between the atoms. Most metals' empty p shells aren't projected on, so their neighbours' counts and shares take in part of that weight.", "These states are calculated without spin–orbit coupling, which would split Bi 6p.", "The remaining notes are on the crystal's structure and ground state.", "With spin–orbit coupling a gap in r²SCAN is usually too narrow, so it needn't be nearer the real one than the gap without."], "caution": "The crystal's structure or ground state is in some doubt; see the notes after the results.", "structure": {"cell": {"a": 23.731, "b": 5.658, "c": 8.728, "beta": 95.89}, "sites": [["Bi", "4c", 0.0367, 0.0003, 0.3241], ["Bi", "4c", 0.0759, 0.5, 0.5908], ["Bi", "4c", 0.1483, 0.4789, 0.2475], ["Bi", "4c", 0.1929, 0.9183, 0.5457], ["Bi", "4c", 0.2396, 0.4765, 0.8127], ["Mo", "2a", 0, 0.5171, 0], ["Mo", "4c", 0.1265, 0.9575, 0.9251], ["O", "2b", 0, 0.2048, 0.5], ["O", "2b", 0, 0.7187, 0.5], ["O", "4c", 0.0101, 0.3475, 0.8353], ["O", "4c", 0.06, 0.6988, 0.0511], ["O", "4c", 0.0757, 0.8921, 0.7665], ["O", "4c", 0.1029, 0.2668, 0.4051], ["O", "4c", 0.1086, 0.1363, 0.0815], ["O", "4c", 0.1084, 0.7557, 0.4246], ["O", "4c", 0.171, 0.7154, 0.9891], ["O", "4c", 0.1756, 0.1389, 0.8372], ["O", "4c", 0.1756, 0.5725, 0.6438], ["O", "4c", 0.222, 0.7493, 0.3477], ["O", "4c", 0.2231, 0.2641, 0.3131]], "relaxed_in": "r²SCAN", "starting_structure": "a calculated one from the Materials Project"}, "values": {"filled_shells": {"Bi 6s": {"electrons_per_atom": 1.7, "centre_eV": -7.93, "lower_mark_eV": -9.9, "upper_mark_eV": -0.8}, "Bi 6p": {"electrons_per_atom": 1.3, "centre_eV": -3.33, "lower_mark_eV": -5.0, "upper_mark_eV": -1.0}, "Mo 4d": {"electrons_per_atom": 3.4, "centre_eV": -4.41, "lower_mark_eV": -5.2, "upper_mark_eV": -2.9}, "O 2p": {"electrons_per_atom": 4.9, "centre_eV": -2.52, "lower_mark_eV": -5.2, "upper_mark_eV": -0.7}}, "shares_within_0.3_eV_of_the_valence_band_top_percent": {"O 2p": 75, "Bi 6s": 16, "Bi 6p": 6, "Mo 4d": 1, "the rest": 2}, "shares_within_0.3_eV_of_the_conduction_band_bottom_percent": {"Mo 4d": 47, "O 2p": 28, "Bi 6p": 17, "Bi 6s": 1, "the rest": 7}, "shares_of_the_highest_filled_state_percent": {"O 2p": 77, "Bi 6s": 15, "Bi 6p": 4, "the rest": 3}, "shares_of_the_lowest_empty_state_percent": {"Mo 4d": 41, "Bi 6p": 26, "O 2p": 24, "Bi 6s": 1, "the rest": 9}}, "ground_state": {"method": "r²SCAN", "program": "our DFT code", "energy_above_hull_meV_per_atom": 0, "magnetic_order": "none"}, "notes_on_the_results": {"notes": ["The remaining notes are on the crystal's structure and ground state.", "The ground state's band edges weren't searched for again with spin–orbit coupling, so its gap with that may be too wide.", "Without spin–orbit coupling, a wide gap in r²SCAN of an oxide of Bi is typically within about 10% of the measured edge of absorption."]}, "run_times": {"this_property": ["Our DFT code, r²SCAN single point with density of states (37 atoms, 75 k-points, 700-point k-mesh for the density of states): 7.6 min on 16 vCPUs (AMD EPYC)."]}}